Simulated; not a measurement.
{"formula": "Mn2RhS4", "space_group": "C2/m", "property": "altermagnetism and spin splitting", "method": {"name": "r²SCAN", "program": "dft", "known_error": "Its classing of a given order agreed with a second analysis for all 137 antiferromagnets in our tests, so it is as sure as the calculated order and structure."}, "notes": ["These values belong to the calculated collinear order, which may well not be the real one, and another order would have others.", "In the calculated order, spins are opposed in all of the Mn–Mn pairs at 3.18 Å and in none at 3.58 Å. The real crystal's pattern can be another.", "The remaining notes are on the crystal's structure and ground state.", "Without a U, r²SCAN can turn an insulating sulfide or selenide with moments into a metal, as r²SCAN did GaV₄S₈ in our tests, though most such metals had no gap in HSE06 either.", "r²SCAN can give a metal moments that are too large, or that the real one lacks, and can choose the wrong order."], "caution": "The crystal's structure or ground state is in some doubt; see the notes after the results.", "values": {"is_altermagnet": false, "largest_spin_moment_within_a_sphere_μB": 3.76}, "structure": {"cell": {"a": 11.984, "b": 3.579, "c": 6.051, "beta": 115.14}, "sites": [["Mn", "4i", 0.2707, 0, 0.3037], ["Rh", "2a", 0, 0, 0], ["S", "4i", 0.1117, 0, 0.4352], ["S", "4i", 0.3668, 0, 0.016]], "relaxed_in": "r²SCAN", "starting_structure": "a calculated one from the Alexandria database"}, "ground_state": {"method": "r²SCAN", "program": "dft", "energy_above_hull_meV_per_atom": 75, "magnetic_order": "antiferromagnetic"}, "notes_on_the_results": {"notes": ["It isn't an altermagnet, since a translation takes one spin's atoms to the other's, which makes the two spins' bands the same at every k-point. None of the orders that were searched is one.", "The remaining notes are on the crystal's structure and ground state.", "Another structure of this formula, one built by analogy with a form of Ni₂RhS₄, in space group Imma, lies 45 meV per atom below the crystal."]}}